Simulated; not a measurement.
{"formula": "Li2CaH4", "space_group": "I4_1/amd", "property": "effective masses", "method": {"name": "r²SCAN without spin–orbit coupling or phonons, as the bare bands' conductivity masses, averaged over each edge's carriers at 300 K", "program": "The DFT code and BoltzTraP2 26.3.1", "known_error": "In our tests against HSE06 with spin–orbit coupling, r²SCAN's mean masses were 8% off for the electrons of 12 semiconductors and 13% off for the holes of nine, which were mostly too light."}, "notes": ["A carrier's mass is the harmonic mean over directions.", "The distance to the next band is the least at one k-point, among the states within 0.1 eV of the edge.", "Coordinates of k are in the reciprocal axes of the conventional cell.", "The remaining notes are on the crystal's structure and ground state.", "The gap in r²SCAN is typically 20 to 30% too narrow, by our tests."], "values": {"electron_mass_mₑ": 0.49, "electron_masses_by_direction_mₑ": {"in the ab plane": 0.38, "along c": 1.1}, "electron_density_of_states_mass_mₑ": 0.53, "effective_density_of_conduction_states_at_300_K_per_cm3": 9.7e+18, "conduction_bottom_at": "Γ", "distance_to_the_next_conduction_band_eV": 1.66, "hole_mass_mₑ": 1.3, "hole_masses_by_direction_mₑ": {"in the ab plane": 0.92, "along c": 11}, "hole_density_of_states_mass_mₑ": 3.4, "effective_density_of_valence_states_at_300_K_per_cm3": 1.6e+20, "valence_top_at": "zone-boundary point k = (1, 0, 0)", "distance_to_the_next_valence_band_eV": 0.0}, "structure": {"origin_choice": 2, "cell": {"a": 6.712, "c": 6.523}, "sites": [["Li", "8c", 0, 0, 0], ["Ca", "4b", 0, 0.25, 0.375], ["H", "16h", 0, 0.0729, 0.7027]], "relaxed_in": "r²SCAN", "starting_structure": "a calculated one from the Alexandria database"}, "ground_state": {"method": "r²SCAN", "program": "dft", "energy_above_hull_meV_per_atom": 55, "magnetic_order": "none"}, "notes_on_the_results": {"notes": ["Two bands meet at the valence top, to within 5 meV."]}, "run_times": {"this_property": ["r²SCAN single point with band energies, 2 runs (14 atoms, 4×4×4 k-mesh): 7 s (bands at 40 k-points) and 7 s (bands at 52 k-points) on 4 vCPUs (Intel Xeon).", "r²SCAN single point with band energies, 4 runs (14 atoms, 4×4×4 k-mesh): from 5 s (bands at 246 k-points) to 8 s (bands at 320 k-points) on 16 vCPUs (Intel Xeon), summing to 26 s.", "BoltzTraP2, band interpolation and Boltzmann transport (14 atoms, 3 bands, 509 irreducible k-points): 21 s on 4 vCPUs (Intel Xeon).", "Together these used 9.3 vCPU-minutes."]}}